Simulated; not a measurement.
{"formula": "Ti2CrPd9", "space_group": "P4/mmm", "property": "electric field gradients and quadrupole couplings", "method": {"name": "r²SCAN", "program": "our DFT code", "known_error": "In our tests on 74 crystals, none a known magnet or with a U, 83 quadrupole couplings lay typically 10% from the measured ones, but small ones can be far off, and in four salts with nearly degenerate d orbitals Fe's Mössbauer splittings were mostly 1.6 to 3 times too large."}, "notes": ["The gradients are for atoms at rest. Vzz is the tensor's principal value of largest size. A coupling is the size of eQVzz/h, for the isotope's tabulated quadrupole moment Q (Stone, IAEA, INDC(NDS)-0833, 2021). A site's number counts its element's sites in the structure's order.", "The gradients are those of the magnetic state, whose order, uneven filling of the orbitals or slight distortion can give a site a gradient or an asymmetry that the structure's symmetry forbids. Where it makes a site's atoms differ, the largest is given. An NQR line leaves out the hyperfine field of that order, which would split it.", "The remaining notes are on the crystal's structure and ground state.", "r²SCAN can give a metal moments that are too large, or that the real one lacks, and can choose the wrong order."], "caution": "Some of these results are doubtful; see the notes after them.", "structure": {"cell": {"a": 3.897, "c": 11.7}, "sites": [["Ti", "2g", 0, 0, 0.3299], ["Cr", "1a", 0, 0, 0], ["Pd", "1c", 0.5, 0.5, 0], ["Pd", "2e", 0, 0.5, 0.5], ["Pd", "2h", 0.5, 0.5, 0.3357], ["Pd", "4i", 0, 0.5, 0.1714]], "relaxed_in": "r²SCAN", "starting_structure": "a calculated one from the Alexandria database"}, "values": {"sites": {"Ti": {"Vzz_1e21_V_per_m2": -0.17, "asymmetry": 0.0, "Vzz_axis": "along c", "isotope": "49Ti", "quadrupole_coupling_size_MHz": 1.04, "highest_NQR_line_MHz": 0.222}, "Cr": {"Vzz_1e21_V_per_m2": -1.21, "asymmetry": 0.0, "isotope": "53Cr", "quadrupole_coupling_size_MHz": 4.4, "highest_NQR_line_MHz": 2.2}, "Pd1": {"Vzz_1e21_V_per_m2": -5.06, "asymmetry": 0.0, "isotope": "105Pd", "quadrupole_coupling_size_MHz": 80.7, "highest_NQR_line_MHz": 24.2}, "Pd2": {"Vzz_1e21_V_per_m2": -7.78, "asymmetry": 0.22, "isotope": "105Pd", "quadrupole_coupling_size_MHz": 124, "highest_NQR_line_MHz": 36.9}, "Pd3": {"Vzz_1e21_V_per_m2": -8.07, "asymmetry": 0.0, "isotope": "105Pd", "quadrupole_coupling_size_MHz": 129, "highest_NQR_line_MHz": 38.6}, "Pd4": {"Vzz_1e21_V_per_m2": -6.69, "asymmetry": 0.2, "isotope": "105Pd", "quadrupole_coupling_size_MHz": 107, "highest_NQR_line_MHz": 31.8}}}, "ground_state": {"method": "r²SCAN", "program": "our DFT code", "energy_above_hull_meV_per_atom": 0, "magnetic_order": "antiferromagnetic", "kind_of_order_is_decided_in_this_method": false}, "notes_on_the_results": {"notes": ["The gradient at Pd1, Pd2, Pd3 and Pd4 is what is left of large parts that cancel. In our repeats of gradients over 0.3 × 10²¹ V/m² that passed our other checks, our DFT code's and VASP's sizes differed by over a quarter at 3 of 36 sites of Pd and 12 of 55 of Pt.", "At Cr, Pd1, Pd2, Pd3 and Pd4, a coarser mesh of k-points may change the gradient by up to a quarter, or by 0.04 × 10²¹ V/m² where it is small.", "The remaining notes are on the crystal's structure and ground state.", "The magnetic order is undecided, since the lowest states are too close to rank with confidence.", "A non-collinear magnetic order, of which none was calculated, is likely to be lower."]}, "run_times": {"this_property": ["Our DFT code, r²SCAN single point with electric field gradients, 2 runs (24 atoms, spin-polarised): 37 s (243 k-points) and 1.7 min (512 k-points) on 16 vCPUs (AMD EPYC)."]}}